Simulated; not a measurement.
{"material": "amorphous Nb₀.₈Y₀.₂O₂.₃ on Ga₂AsSb", "family": "amorphous insulators on silicon, germanium and other cubic channels", "design": {"channel": "Ga2AsSb", "host": "Nb", "guest": "Y", "share": 0.2, "nitrogen": 0}, "what": "one periodic stack of amorphous Nb₀.₈Y₀.₂O₂.₃ and Ga₂AsSb(001), with two interfaces", "formula": "Ga48Nb32Y8As20O104Sb20", "method": "A stack is periodic, with two abrupt interfaces on Ga₂AsSb(001), and has no native oxide, interlayer, hydrogen or fixed charge. Both of the channel's faces end in Ga. The insulator has just enough extra anions to take the electrons of the faces' cut bonds. The channel is an unstrained, ordered cell of eight atoms, and not a random alloy. The insulator was melted and quenched between the faces by the learned potential PET-MAD, with every mass set to 25 u, under restraints that keep the channel whole, its back bonds free of anions, the anions apart and the film unpolarised. Then r²SCAN relaxed it for up to about eight steps at one k-point, with the channel's inner planes held, and lined up the two sides by the potentials at their atoms. The insulator's edges are medians over 6 cells of the glass alone, which PET-MAD quenched and r²SCAN relaxed. They are from PBE0 with 1/ε∞ of exact exchange, in one snapshot of PET-MAD's zero-point and 300 K vibrations. The channel's edges are HSE06's at r²SCAN's lattice, with the valence edge raised as spin–orbit coupling raises r²SCAN's. The code is our DFT code, but for the channel's lattice and spin–orbit shift and the glass's ε∞, which are VASP's.", "check_against_measurements": {"summary": "This method failed its check, against internal photoemission from one group on 12 channels and photoemission from seven groups on silicon. Between channels, a change in the insulator's conduction edge over the channel's valence edge was 0.68 eV off (root mean square), where 0.5 was allowed and predicting no change gives 0.70. A change of insulator was 0.69 eV off for electrons, against 0.64, and 0.87 for holes, against 0.92. Without silica, both were about twice as far off as predicting no change. Against internal photoemission, the conduction edges of insulators other than silica lay 0.5 eV too low on silicon, on average, and 0.5 eV too high on germanium. Barriers for holes were 0.7 eV too high on average, and Al₂O₃'s and HfO₂'s on silicon 0.9 to 2.3 eV too high. Nine of the alloy channels weren't compared, SiGe among them. The channel's gap, which the barrier for electrons subtracts, is unchecked, as are the density, the permittivity and the bonds.", "properties": {}}, "caveats": ["The potential feels no long-range field, and it sets where the ions near the interface end up, and so the interface's dipole. Melting eight pairs again in r²SCAN moved their mean barriers by up to 0.7 eV, and the standard errors leave that out.", "A stack has a gap if r²SCAN gives it over 0.3 eV at its one k-point. The others are averaged in, and the mean is unsound if they are the majority.", "By our own rule, a cell is partly crystallised if its cations' strongest Bragg peak is over half a perfect crystal's. Glassy ones have 0.15 to 0.4 of it, and some lie between.", "The hybrid's gaps of these glasses can miss those of real films by about 2 eV either way. Silica's is 9.9 eV against a measured 8.9 (Afanas'ev and Stesmans, 2000)."], "this_stack": {"electron_barrier_ev": 0.89, "hole_barrier_ev": 4.007, "r2scan_gap_at_one_k_point_ev": 0.797}, "mean_of_all_stacks": {"electron_barrier_ev": 1.167, "hole_barrier_ev": 3.73, "percent_with_a_gap": 100.0}, "partly_crystallised": false, "strongest_bragg_peak_of_the_cations": 0.259, "mean_atom_of_the_channel_faces": {"bonds_to_insulator_anions": 1.938, "bonds_to_insulator_cations": 0.062, "bonds_along_the_face": 0.0, "share_with_under_four_bonds": 0.062}, "largest_force_left_ev_angstrom": 0.256, "quench_ps": 13.8, "structure_from_learned_potential": {"lattice_angstrom": [[11.814, 0.0, 0.0], [0.0, 11.814, 0.0], [0.0, 0.0, 34.858]], "sites_fractional": [["Ga", 0.0268, 0.0238, 0.422], ["Ga", 0.2106, 0.2324, 0.4277], ["Ga", 0.0177, 0.4726, 0.426], ["Ga", 0.2525, 0.7977, 0.4206], ["Ga", 0.4652, 0.9499, 0.4142], ["Ga", 0.7892, 0.3091, 0.4297], ["Ga", 0.5216, 0.5298, 0.4268], ["Ga", 0.716, 0.7363, 0.4324], ["As", 0.1264, 0.3643, 0.3783], ["Sb", 0.3781, 0.1362, 0.3865], ["As", 0.1226, 0.891, 0.3774], ["Sb", 0.3651, 0.6317, 0.3839], ["As", 0.6343, 0.3903, 0.3859], ["Sb", 0.8665, 0.1348, 0.3859], ["As", 0.6264, 0.8646, 0.3815], ["Sb", 0.8855, 0.6323, 0.3906], ["Ga", 0.0036, 0.2443, 0.339], ["Ga", 0.2487, 0.0116, 0.3389], ["Ga", 0.0076, 0.7496, 0.3409], ["Ga", 0.2415, 0.5004, 0.3399], ["Ga", 0.5184, 0.2571, 0.3426], ["Ga", 0.7409, 0.0034, 0.3411], ["Ga", 0.5046, 0.7439, 0.3391], ["Ga", 0.7513, 0.5105, 0.3428], ["As", 0.125, 0.125, 0.2965], ["Sb", 0.375, 0.375, 0.2965], ["As", 0.125, 0.625, 0.2965], ["Sb", 0.375, 0.875, 0.2965], ["As", 0.625, 0.125, 0.2965], ["Sb", 0.875, 0.375, 0.2965], ["As", 0.625, 0.625, 0.2965], ["Sb", 0.875, 0.875, 0.2965], ["Ga", 0.0087, 0.0, 0.2542], ["Ga", 0.2413, 0.25, 0.2542], ["Ga", 0.0087, 0.5, 0.2542], ["Ga", 0.2413, 0.75, 0.2542], ["Ga", 0.5087, 0.0, 0.2542], ["Ga", 0.7413, 0.25, 0.2542], ["Ga", 0.5087, 0.5, 0.2542], ["Ga", 0.7413, 0.75, 0.2542], ["As", 0.125, 0.375, 0.2118], ["Sb", 0.375, 0.125, 0.2118], ["As", 0.125, 0.875, 0.2118], ["Sb", 0.375, 0.625, 0.2118], ["As", 0.625, 0.375, 0.2118], ["Sb", 0.875, 0.125, 0.2118], ["As", 0.625, 0.875, 0.2118], ["Sb", 0.875, 0.625, 0.2118], ["Ga", 0.0087, 0.25, 0.1695], ["Ga", 0.2413, 0.0, 0.1695], ["Ga", 0.0087, 0.75, 0.1695], ["Ga", 0.2413, 0.5, 0.1695], ["Ga", 0.5087, 0.25, 0.1695], ["Ga", 0.7413, 0.0, 0.1695], ["Ga", 0.5087, 0.75, 0.1695], ["Ga", 0.7413, 0.5, 0.1695], ["As", 0.125, 0.125, 0.1271], ["Sb", 0.375, 0.375, 0.1271], ["As", 0.125, 0.625, 0.1271], ["Sb", 0.375, 0.875, 0.1271], ["As", 0.625, 0.125, 0.1271], ["Sb", 0.875, 0.375, 0.1271], ["As", 0.625, 0.625, 0.1271], ["Sb", 0.875, 0.875, 0.1271], ["Ga", 0.0055, 0.0032, 0.0795], ["Ga", 0.2391, 0.2501, 0.0841], ["Ga", 0.0064, 0.5054, 0.0888], ["Ga", 0.2392, 0.7571, 0.0809], ["Ga", 0.5014, 0.0064, 0.0846], ["Ga", 0.7413, 0.2473, 0.083], ["Ga", 0.5034, 0.5, 0.0842], ["Ga", 0.7309, 0.7627, 0.0866], ["As", 0.1097, 0.3791, 0.0474], ["Sb", 0.3848, 0.14, 0.0401], ["As", 0.1218, 0.8798, 0.0329], ["Sb", 0.3718, 0.6233, 0.0394], ["As", 0.6211, 0.3755, 0.0426], ["Sb", 0.8666, 0.1284, 0.0336], ["As", 0.6195, 0.8847, 0.0434], ["Sb", 0.879, 0.6424, 0.0516], ["Ga", 0.9491, 0.3201, 0.003], ["Ga", 0.2389, 0.033, 0.9965], ["Ga", 0.0102, 0.7148, 0.9965], ["Ga", 0.209, 0.5104, 0.0048], ["Ga", 0.5465, 0.2394, 0.9908], ["Ga", 0.7158, 0.0061, 0.9912], ["Ga", 0.5388, 0.7285, 0.0045], ["Ga", 0.7425, 0.5176, 0.0128], ["O", 0.9662, 0.0031, 0.7744], ["Nb", 0.2673, 0.7136, 0.787], ["Nb", 0.6225, 0.4585, 0.9124], ["O", 0.3074, 0.9922, 0.9497], ["Nb", 0.2769, 0.462, 0.4805], ["Nb", 0.2962, 0.1482, 0.7928], ["Nb", 0.8627, 0.1078, 0.756], ["O", 0.522, 0.5783, 0.6433], ["O", 0.6303, 0.8755, 0.6725], ["O", 0.3748, 0.8694, 0.4453], ["O", 0.762, 0.5348, 0.9156], ["O", 0.4415, 0.2181, 0.948], ["O", 0.8134, 0.0702, 0.7059], ["O", 0.6507, 0.5599, 0.5724], ["O", 0.8134, 0.9789, 0.6341], ["O", 0.2562, 0.4747, 0.5363], ["Nb", 0.2882, 0.8442, 0.595], ["O", 0.2152, 0.0113, 0.7823], ["Y", 0.6131, 0.189, 0.9039], ["O", 0.8768, 0.6382, 0.7679], ["O", 0.4864, 0.7778, 0.9564], ["Y", 0.9512, 0.5215, 0.9359], ["Nb", 0.1834, 0.3338, 0.8436], ["Nb", 0.1035, 0.9416, 0.7493], ["O", 0.6597, 0.1053, 0.8499], ["O", 0.1896, 0.698, 0.8342], ["Nb", 0.546, 0.6638, 0.6007], ["Nb", 0.3502, 0.132, 0.6479], ["Nb", 0.5198, 0.5303, 0.7485], ["O", 0.7469, 0.9028, 0.956], ["O", 0.8554, 0.4378, 0.9867], ["O", 0.5887, 0.4428, 0.8016], ["O", 0.6195, 0.1163, 0.6462], ["O", 0.1956, 0.16, 0.6547], ["O", 0.7683, 0.292, 0.8824], ["O", 0.2458, 0.3115, 0.4718], ["Nb", 0.7483, 0.5715, 0.791], ["O", 0.2877, 0.4809, 0.8447], ["O", 0.5971, 0.2268, 0.5481], ["O", 0.0948, 0.5881, 0.9803], ["O", 0.9126, 0.695, 0.9552], ["O", 0.7262, 0.2548, 0.4771], ["Nb", 0.5613, 0.7249, 0.8343], ["O", 0.0987, 0.3549, 0.6904], ["O", 0.4331, 0.6363, 0.7271], ["O", 0.9538, 0.1836, 0.6517], ["O", 0.5937, 0.6494, 0.7826], ["O", 0.1622, 0.4195, 0.8956], ["O", 0.5785, 0.3627, 0.6288], ["Nb", 0.5977, 0.034, 0.8098], ["O", 0.8982, 0.5997, 0.5568], ["O", 0.7551, 0.2018, 0.5998], ["O", 0.3527, 0.2886, 0.827], ["Y", 0.716, 0.4503, 0.6787], ["Nb", 0.0643, 0.1971, 0.6867], ["O", 0.4344, 0.173, 0.6037], ["O", 0.2629, 0.4062, 0.9684], ["O", 0.9065, 0.3901, 0.4486], ["O", 0.3924, 0.821, 0.6891], ["O", 0.0089, 0.3122, 0.8578], ["Y", 0.7404, 0.7352, 0.9381], ["Nb", 0.8511, 0.9276, 0.5004], ["O", 0.1022, 0.0329, 0.7079], ["Nb", 0.8621, 0.3131, 0.8408], ["O", 0.7966, 0.071, 0.5232], ["Y", 0.0164, 0.739, 0.5768], ["O", 0.5988, 0.8787, 0.8209], ["O", 0.6364, 0.1257, 0.9686], ["O", 0.0755, 0.6391, 0.6912], ["O", 0.4346, 0.7947, 0.8705], ["Nb", 0.7976, 0.4988, 0.5733], ["O", 0.6905, 0.7477, 0.6115], ["O", 0.5091, 0.5475, 0.9312], ["O", 0.1271, 0.1166, 0.4434], ["O", 0.6119, 0.7137, 0.891], ["O", 0.8121, 0.3614, 0.5441], ["O", 0.7622, 0.2774, 0.6796], ["O", 0.6628, 0.6387, 0.9881], ["O", 0.1924, 0.6982, 0.5483], ["O", 0.9184, 0.7571, 0.6285], ["O", 0.0162, 0.809, 0.74], ["O", 0.269, 0.2292, 0.7498], ["O", 0.1762, 0.1778, 0.8276], ["O", 0.137, 0.3928, 0.7986], ["O", 0.141, 0.8789, 0.5926], ["O", 0.3963, 0.4502, 0.7739], ["Nb", 0.483, 0.9061, 0.6609], ["O", 0.7515, 0.8344, 0.4737], ["Nb", 0.4216, 0.4308, 0.6588], ["O", 0.4846, 0.5753, 0.8532], ["O", 0.7234, 0.6706, 0.8326], ["O", 0.4593, 0.0795, 0.8867], ["Nb", 0.1956, 0.588, 0.8764], ["O", 0.0494, 0.6059, 0.8898], ["O", 0.8805, 0.5407, 0.6944], ["O", 0.5336, 0.4378, 0.7019], ["O", 0.6189, 0.629, 0.4483], ["O", 0.7042, 0.0584, 0.7719], ["O", 0.8389, 0.4689, 0.624], ["O", 0.9743, 0.2047, 0.7337], ["Nb", 0.7419, 0.2232, 0.5275], ["O", 0.343, 0.8666, 0.5433], ["Y", 0.0174, 0.4961, 0.655], ["O", 0.5416, 0.3583, 0.8745], ["O", 0.1126, 0.5553, 0.6032], ["Y", 0.2699, 0.6831, 0.6936], ["O", 0.4317, 0.0534, 0.6845], ["O", 0.6269, 0.3456, 0.9478], ["O", 0.8215, 0.7724, 0.6969], ["O", 0.2718, 0.7064, 0.6251], ["Y", 0.2263, 0.4119, 0.7429], ["O", 0.2293, 0.8211, 0.7489], ["O", 0.8243, 0.4557, 0.8203], ["Nb", 0.2771, 0.761, 0.5063], ["O", 0.9579, 0.9611, 0.4653], ["O", 0.3386, 0.4544, 0.6119], ["O", 0.4157, 0.637, 0.5711], ["O", 0.6944, 0.5186, 0.7401], ["O", 0.3365, 0.9722, 0.6254], ["O", 0.3038, 0.495, 0.6874], ["O", 0.1747, 0.7941, 0.4683], ["Nb", 0.5918, 0.2241, 0.6054], ["Nb", 0.1744, 0.3068, 0.942], ["Nb", 0.9331, 0.6814, 0.7179], ["Nb", 0.4562, 0.4284, 0.8303], ["O", 0.9195, 0.8473, 0.5379], ["O", 0.4512, 0.0888, 0.7966], ["O", 0.1482, 0.5178, 0.4551], ["O", 0.022, 0.339, 0.9538], ["O", 0.48, 0.8158, 0.6133], ["O", 0.2414, 0.2188, 0.8986], ["O", 0.8449, 0.2127, 0.7996], ["O", 0.4124, 0.7335, 0.8015], ["O", 0.2931, 0.6461, 0.9131], ["O", 0.385, 0.2821, 0.6692], ["O", 0.4203, 0.4528, 0.4579], ["O", 0.1872, 0.1731, 0.9715], ["Nb", 0.7811, 0.1386, 0.6552], ["Nb", 0.7859, 0.8286, 0.6449], ["Nb", 0.3524, 0.1172, 0.9208], ["O", 0.2228, 0.5957, 0.7561], ["Nb", 0.2603, 0.5612, 0.5815], ["Nb", 0.4535, 0.7011, 0.9116], ["O", 0.3453, 0.6368, 0.4895]]}, "structure_after_r2scan": {"lattice_angstrom": [[11.814, 0.0, 0.0], [0.0, 11.814, 0.0], [0.0, 0.0, 34.858]], "sites_fractional": [["Ga", 0.0247, 0.0156, 0.4175], ["Ga", 0.2085, 0.2209, 0.4243], ["Ga", 0.0169, 0.4653, 0.4236], ["Ga", 0.2425, 0.7806, 0.4191], ["Ga", 0.459, 0.9347, 0.4169], ["Ga", 0.7876, 0.3058, 0.424], ["Ga", 0.5191, 0.5204, 0.4238], ["Ga", 0.7143, 0.7238, 0.43], ["As", 0.1256, 0.3572, 0.3766], ["Sb", 0.3813, 0.126, 0.3878], ["As", 0.1242, 0.885, 0.3753], ["Sb", 0.3636, 0.6256, 0.3825], ["As", 0.6338, 0.3878, 0.3829], ["Sb", 0.864, 0.1286, 0.384], ["As", 0.6213, 0.8581, 0.382], ["Sb", 0.8869, 0.6283, 0.3902], ["Ga", 0.0006, 0.2404, 0.3378], ["Ga", 0.2509, 0.0103, 0.3384], ["Ga", 0.0053, 0.7458, 0.3397], ["Ga", 0.2378, 0.4965, 0.3389], ["Ga", 0.5168, 0.2526, 0.3418], ["Ga", 0.7362, 0.9992, 0.3404], ["Ga", 0.5009, 0.7414, 0.3382], ["Ga", 0.752, 0.5107, 0.3414], ["As", 0.125, 0.125, 0.2965], ["Sb", 0.375, 0.375, 0.2965], ["As", 0.125, 0.625, 0.2965], ["Sb", 0.375, 0.875, 0.2965], ["As", 0.625, 0.125, 0.2965], ["Sb", 0.875, 0.375, 0.2965], ["As", 0.625, 0.625, 0.2965], ["Sb", 0.875, 0.875, 0.2965], ["Ga", 0.0087, 0.0, 0.2542], ["Ga", 0.2413, 0.25, 0.2542], ["Ga", 0.0087, 0.5, 0.2542], ["Ga", 0.2413, 0.75, 0.2542], ["Ga", 0.5087, 0.0, 0.2542], ["Ga", 0.7413, 0.25, 0.2542], ["Ga", 0.5087, 0.5, 0.2542], ["Ga", 0.7413, 0.75, 0.2542], ["As", 0.125, 0.375, 0.2118], ["Sb", 0.375, 0.125, 0.2118], ["As", 0.125, 0.875, 0.2118], ["Sb", 0.375, 0.625, 0.2118], ["As", 0.625, 0.375, 0.2118], ["Sb", 0.875, 0.125, 0.2118], ["As", 0.625, 0.875, 0.2118], ["Sb", 0.875, 0.625, 0.2118], ["Ga", 0.0087, 0.25, 0.1695], ["Ga", 0.2413, 0.0, 0.1695], ["Ga", 0.0087, 0.75, 0.1695], ["Ga", 0.2413, 0.5, 0.1695], ["Ga", 0.5087, 0.25, 0.1695], ["Ga", 0.7413, 0.0, 0.1695], ["Ga", 0.5087, 0.75, 0.1695], ["Ga", 0.7413, 0.5, 0.1695], ["As", 0.125, 0.125, 0.1271], ["Sb", 0.375, 0.375, 0.1271], ["As", 0.125, 0.625, 0.1271], ["Sb", 0.375, 0.875, 0.1271], ["As", 0.625, 0.125, 0.1271], ["Sb", 0.875, 0.375, 0.1271], ["As", 0.625, 0.625, 0.1271], ["Sb", 0.875, 0.875, 0.1271], ["Ga", 0.0063, 0.0027, 0.0797], ["Ga", 0.24, 0.2497, 0.0847], ["Ga", 0.0086, 0.5034, 0.0887], ["Ga", 0.2414, 0.7543, 0.0806], ["Ga", 0.5057, 0.0017, 0.0851], ["Ga", 0.7424, 0.246, 0.0824], ["Ga", 0.5043, 0.4981, 0.0832], ["Ga", 0.7337, 0.7606, 0.0867], ["As", 0.1117, 0.376, 0.0466], ["Sb", 0.3833, 0.1329, 0.0413], ["As", 0.1212, 0.8753, 0.0324], ["Sb", 0.3733, 0.6207, 0.0373], ["As", 0.6213, 0.3713, 0.0402], ["Sb", 0.8698, 0.1271, 0.033], ["As", 0.6223, 0.8805, 0.0424], ["Sb", 0.8804, 0.6388, 0.0511], ["Ga", 0.9536, 0.3175, 0.0018], ["Ga", 0.2424, 0.023, 0.9971], ["Ga", 0.0114, 0.7108, 0.996], ["Ga", 0.2113, 0.5043, 0.0034], ["Ga", 0.5416, 0.2221, 0.9939], ["Ga", 0.7215, 0.0004, 0.9917], ["Ga", 0.5432, 0.724, 0.0029], ["Ga", 0.7468, 0.5131, 0.0117], ["O", 0.9882, 0.9363, 0.7666], ["Nb", 0.2999, 0.6359, 0.7785], ["Nb", 0.6369, 0.4538, 0.9039], ["O", 0.3205, 0.9838, 0.9521], ["Nb", 0.2786, 0.446, 0.4759], ["Nb", 0.325, 0.1031, 0.7892], ["Nb", 0.8858, 0.0524, 0.7533], ["O", 0.5528, 0.545, 0.6384], ["O", 0.6359, 0.831, 0.6687], ["O", 0.3685, 0.8491, 0.4488], ["O", 0.7796, 0.5176, 0.9105], ["O", 0.4461, 0.2164, 0.9497], ["O", 0.8266, 0.0409, 0.7038], ["O", 0.6762, 0.5333, 0.5668], ["O", 0.8185, 0.9537, 0.6318], ["O", 0.2675, 0.4564, 0.5316], ["Nb", 0.3059, 0.8049, 0.5895], ["O", 0.2377, 0.9738, 0.7758], ["Y", 0.6378, 0.1682, 0.9037], ["O", 0.8973, 0.6055, 0.7603], ["O", 0.5016, 0.7663, 0.9521], ["Y", 0.9576, 0.5183, 0.9357], ["Nb", 0.2108, 0.2915, 0.8416], ["Nb", 0.132, 0.8908, 0.7443], ["O", 0.6724, 0.0585, 0.8498], ["O", 0.2161, 0.6195, 0.8253], ["Nb", 0.5659, 0.6324, 0.5952], ["Nb", 0.3715, 0.0942, 0.6432], ["Nb", 0.5331, 0.5092, 0.7489], ["O", 0.7488, 0.9066, 0.9527], ["O", 0.8618, 0.4354, 0.9853], ["O", 0.5993, 0.4219, 0.7953], ["O", 0.6354, 0.0966, 0.6452], ["O", 0.217, 0.121, 0.6498], ["O", 0.8022, 0.2416, 0.8749], ["O", 0.2418, 0.2973, 0.469], ["Nb", 0.7718, 0.5322, 0.784], ["O", 0.3247, 0.4272, 0.8501], ["O", 0.6176, 0.2038, 0.5449], ["O", 0.097, 0.585, 0.98], ["O", 0.9172, 0.6924, 0.9533], ["O", 0.7203, 0.2429, 0.47], ["Nb", 0.5805, 0.6774, 0.8324], ["O", 0.1196, 0.3074, 0.6884], ["O", 0.4183, 0.6073, 0.7318], ["O", 0.9742, 0.1456, 0.6503], ["O", 0.6273, 0.6295, 0.7734], ["O", 0.1624, 0.3924, 0.8895], ["O", 0.5956, 0.3331, 0.6269], ["Nb", 0.6223, 0.9854, 0.8088], ["O", 0.9257, 0.5738, 0.5522], ["O", 0.7746, 0.1781, 0.5997], ["O", 0.3867, 0.2448, 0.8213], ["Y", 0.7229, 0.4258, 0.6738], ["Nb", 0.0887, 0.1501, 0.6842], ["O", 0.4569, 0.14, 0.5997], ["O", 0.2572, 0.401, 0.9647], ["O", 0.9037, 0.3825, 0.4452], ["O", 0.3884, 0.7815, 0.6859], ["O", 0.0376, 0.2657, 0.8496], ["Y", 0.7455, 0.7364, 0.9383], ["Nb", 0.8609, 0.9075, 0.4953], ["O", 0.1379, 0.9827, 0.7032], ["Nb", 0.8898, 0.2686, 0.8338], ["O", 0.811, 0.0562, 0.5143], ["Y", 0.0335, 0.7254, 0.5701], ["O", 0.6203, 0.83, 0.8193], ["O", 0.6385, 0.1192, 0.9699], ["O", 0.0806, 0.5901, 0.6763], ["O", 0.4523, 0.7508, 0.8651], ["Nb", 0.8219, 0.4727, 0.5667], ["O", 0.6994, 0.7341, 0.6023], ["O", 0.5328, 0.5337, 0.9339], ["O", 0.1222, 0.1074, 0.4406], ["O", 0.6325, 0.6883, 0.889], ["O", 0.8324, 0.3351, 0.5372], ["O", 0.7823, 0.2552, 0.677], ["O", 0.6728, 0.6405, 0.9882], ["O", 0.2212, 0.6822, 0.5476], ["O", 0.9261, 0.741, 0.6195], ["O", 0.0654, 0.7569, 0.7222], ["O", 0.3002, 0.1866, 0.7465], ["O", 0.2115, 0.1332, 0.8263], ["O", 0.1773, 0.3512, 0.7957], ["O", 0.1623, 0.8529, 0.5929], ["O", 0.4032, 0.4276, 0.7733], ["Nb", 0.4867, 0.8642, 0.6594], ["O", 0.7527, 0.8177, 0.4721], ["Nb", 0.4367, 0.401, 0.6541], ["O", 0.5285, 0.525, 0.8591], ["O", 0.7379, 0.6098, 0.8297], ["O", 0.4764, 0.0678, 0.8904], ["Nb", 0.2113, 0.5507, 0.8753], ["O", 0.0736, 0.594, 0.8906], ["O", 0.8948, 0.497, 0.689], ["O", 0.5366, 0.4248, 0.7002], ["O", 0.616, 0.6184, 0.4462], ["O", 0.7351, 0.9991, 0.7719], ["O", 0.8549, 0.4366, 0.6173], ["O", 0.0069, 0.1443, 0.7318], ["Nb", 0.7537, 0.2059, 0.5184], ["O", 0.3603, 0.8472, 0.5399], ["Y", 0.0283, 0.4369, 0.6489], ["O", 0.5701, 0.3179, 0.8672], ["O", 0.1318, 0.5013, 0.5992], ["Y", 0.2596, 0.6444, 0.6883], ["O", 0.4492, 0.0172, 0.6811], ["O", 0.6503, 0.3338, 0.9358], ["O", 0.8393, 0.7307, 0.6893], ["O", 0.2821, 0.6653, 0.6202], ["Y", 0.2519, 0.3678, 0.7366], ["O", 0.2574, 0.7698, 0.7558], ["O", 0.8456, 0.4053, 0.8091], ["Nb", 0.3001, 0.7526, 0.4983], ["O", 0.9617, 0.9338, 0.458], ["O", 0.3666, 0.429, 0.606], ["O", 0.4386, 0.6104, 0.5662], ["O", 0.7086, 0.4792, 0.7356], ["O", 0.3588, 0.9398, 0.6211], ["O", 0.3148, 0.4645, 0.6807], ["O", 0.1723, 0.7676, 0.4685], ["Nb", 0.6114, 0.1969, 0.602], ["Nb", 0.1761, 0.2928, 0.9402], ["Nb", 0.9512, 0.639, 0.7087], ["Nb", 0.4738, 0.3839, 0.8289], ["O", 0.9358, 0.8307, 0.5326], ["O", 0.4779, 0.0393, 0.793], ["O", 0.1506, 0.5072, 0.4518], ["O", 0.0246, 0.3292, 0.9514], ["O", 0.4843, 0.7775, 0.6115], ["O", 0.2551, 0.2036, 0.8975], ["O", 0.8724, 0.1596, 0.7949], ["O", 0.4418, 0.6441, 0.804], ["O", 0.3134, 0.6141, 0.9097], ["O", 0.4019, 0.2522, 0.6643], ["O", 0.4194, 0.433, 0.4521], ["O", 0.1911, 0.1624, 0.9701], ["Nb", 0.7958, 0.1156, 0.6534], ["Nb", 0.7939, 0.8023, 0.639], ["Nb", 0.3663, 0.1077, 0.9229], ["O", 0.2087, 0.5472, 0.7453], ["Nb", 0.272, 0.5341, 0.5783], ["Nb", 0.471, 0.6737, 0.9107], ["O", 0.3549, 0.6196, 0.485]]}, "definitions": "The barrier for holes is the channel's valence edge less the insulator's, and that for electrons is the insulator's conduction edge less the channel's. By our own rule, the glass's valence edge passes over one filled level for every 20 anions, which in oxides usually puts it 0.2 to 0.7 eV under the highest, and with nitrogen can put it further. Its conduction edge passes over up to as many empty levels that are spread over fewer than ten atoms.", "run_times": ["r²SCAN and HSE06 on the channel's crystal in our DFT code (8 atoms): 91 s on 16 vCPUs (AMD EPYC).", "melt, quench and vibrations of the glass with PET-MAD, 6 runs (99 atoms): 2,454 to 2,585 s each on 4 vCPUs (AMD EPYC).", "r²SCAN relaxation of the glass in our DFT code, 6 runs (99 atoms): 217 to 1,347 s each on 16 vCPUs (AMD EPYC, Intel Xeon).", "levels of the glass in our DFT code, once with HSE06 and twice with dielectric-dependent PBE0, 6 runs (99 atoms): 314 to 1,065 s each on 16 vCPUs (AMD EPYC, Intel Xeon).", "melt and quench of the insulator on the channel with PET-MAD, 10 runs (232 atoms): 1,134 to 1,478 s each on 16 vCPUs (AMD EPYC).", "r²SCAN relaxation of the stack in our DFT code, 10 runs (232 atoms): 359 to 1,336 s each on 16 vCPUs (AMD EPYC, Intel Xeon)."]}